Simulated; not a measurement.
{"formula": "C15H14BrNO", "space_group": "P-1", "property": "refractive index and optical absorption", "method": {"name": "r²SCAN+rVV10 by independent particles, moved to HSE06's gap, without excitons, local fields, phonons or spin–orbit coupling", "program": "dft", "known_error": "In our tests on three crystals of molecules or rare-gas atoms the refractive index was 6 to 9% too high, partly because their relaxed cells are denser than the measured ones."}, "notes": ["Local fields, which are strong in a molecule or a molecular ion, would lower the index most along its bonds, and can halve the birefringence, though they hardly changed a carbonate's.", "The onsets rest on HSE06's gap, which is too narrow in such crystals, and leave out excitons, which lower a real edge and so take back much of that error, or reverse it. In our two tests, that gap lay 0.3 and 0.4 eV above the measured edge of absorption.", "Coordinates of k are in the reciprocal axes of the conventional cell.", "The remaining notes are on the crystal's structure and ground state.", "In a crystal of molecules, the gap in r²SCAN+rVV10 was typically 35 to 45% narrower than by G₀W₀ in our tests."], "structure": {"cell": {"a": 6.239, "b": 10.245, "c": 10.631, "alpha": 66.91, "beta": 78.52, "gamma": 86.19}, "sites": [["C", "2i", 0.032, 0.1117, 0.3114], ["C", "2i", 0.0316, -0.0104, 0.1592], ["C", "2i", 0.07, 0.9822, 0.7251], ["C", "2i", 0.2307, 0.1762, 0.2329], ["C", "2i", 0.1974, 0.4588, 0.3533], ["C", "2i", 0.2189, 0.2974, 0.6025], ["C", "2i", 0.2306, 0.0539, 0.0808], ["C", "2i", 0.289, 0.0484, 0.6413], ["C", "2i", 0.3311, 0.1474, 0.1174], ["C", "2i", 0.2964, 0.5261, 0.2146], ["C", "2i", 0.319, 0.3719, 0.4507], ["C", "2i", 0.363, 0.5837, 0.7348], ["C", "2i", 0.4342, 0.7947, 0.3588], ["C", "2i", 0.4592, 0.6496, 0.5945], ["C", "2i", 0.4838, 0.4941, 0.8304], ["H", "2i", 0.0446, 0.0849, 0.868], ["H", "2i", 0.024, 0.4701, 0.387], ["H", "2i", 0.0458, 0.865, 0.599], ["H", "2i", 0.0482, 0.2686, 0.6149], ["H", "2i", 0.2209, 0.3671, 0.6584], ["H", "2i", 0.1928, 0.6037, 0.7684], ["H", "2i", 0.3088, 0.2482, 0.2625], ["H", "2i", 0.3079, 0.03, -0.0085], ["H", "2i", 0.2912, 0.0747, 0.53], ["H", "2i", 0.3381, 0.8877, 0.3136], ["H", "2i", 0.4064, 0.4424, 0.9386], ["H", "2i", 0.4173, 0.9699, 0.6703], ["H", "2i", 0.4133, 0.7134, 0.3193], ["H", "2i", 0.4882, 0.1955, 0.0582], ["O", "2i", 0.332, 0.737, 0.5075], ["N", "2i", 0.3416, 0.1705, 0.6682], ["Br", "2i", 0.1263, 0.6447, 0.0831]], "relaxed_in": "r²SCAN+rVV10", "starting_structure": "a measured one from the Crystallography Open Database"}, "values": {"refractive_index_at_long_wavelengths": 1.78, "electronic_permittivity": 3.18, "refractive_index_at_589_nm": 1.83, "refractive_index_at_589_nm_by_polarisation": {"at 6° from b": 1.71, "at 32° from a": 1.86, "at 46° from c": 1.9}, "birefringence_at_long_wavelengths": 0.169, "birefringence_at_589_nm": 0.191, "abbe_number": 25, "onset_of_direct_absorption_at_1_per_μm_eV": 4.62, "onset_above_band_gap_eV": 0.15, "onset_of_direct_absorption_at_10_per_μm_eV": 4.68, "direct_absorption_at_589_nm_per_μm": 0, "efficiency_of_an_ideal_solar_cell_0.5_μm_thick_by_direct_absorption_percent": 0.0}, "ground_state": {"method": "r²SCAN+rVV10", "program": "dft", "energy_above_hull_meV_per_atom": 234, "magnetic_order": "none"}, "notes_on_the_results": {"notes": ["Every transition is moved up by 0.84 eV, which makes the least direct gap 4.56 eV, as in HSE06. The band gap in HSE06 is 4.47 eV, and without phonons nothing is absorbed between the two.", "The transition across r²SCAN+rVV10's least direct gap, at a point near k = (0.33, −0.31, 0.29), is weak: its Kane energy 2|p|²/m is 0.02 eV, as a mean over polarisations. The first transition at that point whose mean Kane energy is 1 eV or more lies 0.88 eV higher.", "Some polarisation reaches 1 per μm at 4.59 eV, and at 4.78 eV all of them do, a spread of 0.19 eV. The first polarisation lies at 45° from c and the last at 6° from b, 88° apart.", "Up to 12 eV, the mean ε₂, smoothed by 0.1 eV, has peaks of 1.5 at 4.8 eV, 3.5 at 5.4 eV, 5.1 at 6.0 eV and 2.4 at 9.8 eV.", "The remaining notes are on the crystal's structure and ground state.", "Its volume ends 8% smaller than in the measured structure from which it began. The calculation leaves out thermal and zero-point expansion."]}, "run_times": {"this_property": ["HSE06 single point with band energies (64 atoms, 12 k-points, bands at 7 k-points): 23 s on 32 vCPUs (Intel Xeon).", "r²SCAN+rVV10 single point with independent-particle optics (64 atoms, 36 k-points, 18-point k-mesh for the optics, 243 bands, k·p interpolation between the k-points): 59 s on 16 vCPUs (Intel Xeon).", "r²SCAN+rVV10 single point with independent-particle optics (64 atoms, 36 k-points, 1 k-point for the optics, 96 empty bands): 19 s on 16 vCPUs (AMD EPYC).", "Together these used 33 vCPU-minutes."]}}